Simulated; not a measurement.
{"formula": "GeSe", "space_group": "Pnma", "property": "relaxed structure and ground state", "method": {"name": "SCAN", "program": "VASP 6.6.1", "in_general": "The crystal is relaxed with density functional theory in VASP, a plane-wave PAW code, using SCAN, a meta-GGA functional, with spin. DFT starts from a learned potential's guess (PET-MAD or PET-OMat) where that lies near the starting structure, and from the starting structure too where the guess goes far. A few collinear magnetic orders are tried wherever a moment survives, and the relaxation keeps the starting symmetry unless such an order lowers it. All this is at 0 K, for perfectly ordered crystals, without zero-point energy, spin–orbit coupling, a Hubbard U or long-range dispersion forces. VASP gives the energies, forces and stresses, and our own optimiser moves the atoms and the cell, with the stress corrected for the finite cutoff."}, "structure": {"cell": {"a": 11.075, "b": 3.801, "c": 4.615}, "sites": [["Ge", "4c", 0.1258, 0.25, 0.1177], ["Se", "4c", 0.3507, 0.25, 0.9864]], "relaxed_in": "SCAN", "starting_structure": "a measured one from the Crystallography Open Database", "before_relaxation": {"space_group": "Pnma", "cell": {"a": 10.79, "b": 3.82, "c": 4.38}, "sites": [["Ge", "4c", 0.121, 0.25, 0.106], ["Se", "4c", 0.352, 0.25, 0.997]]}}, "values": {"volume_Å3_per_atom": 24.29, "density_g_per_cm3": 5.18, "formation_energy_eV_per_atom": -0.181, "band_gap_eV": 1.02, "least_direct_gap_eV": 1.02, "magnetic_order": "none"}, "measured": ["Measured at an unlisted temperature: a = 10.790 Å, b = 3.820 Å and c = 4.380 Å (Okazaki, Journal of the Physical Society of Japan 13, 1151, 1958; COD 1528768). The relaxed volume is 7.6% larger. In the measured cell, the relaxed fractional coordinates put every atom within 0.08 Å of its measured place."], "notes_on_the_results": {"notes": ["Relaxed GeSe: space group Pnma, 8 atoms in the primitive cell, 24.29 Å³ per atom, 5.18 g/cm³", "Neighbours: Ge has 3 Se at 2.56 Å [GeSe₃ trigonal pyramid]. Se has 3 Ge at 2.56 Å. The shortest Ge–Ge distance is 3.54 Å.", "The strongest bonds, judged by their lengths, form layers, and the shortest contact between those is Ge–Ge at 3.54 Å.", "Formation energy: −0.181 eV per atom, from Ge (space group Fd-3m) and trigonal Se (space group P3_121).", "Magnetism: no moments survive from a start with parallel spins.", "Band gap (SCAN): 1.02 eV, direct, at Γ."]}, "run_times": {"this_calculation": ["VASP, SCAN single point (8 atoms, 24 k-points, spin-polarised, light settings): 3.6 min on 4 vCPUs (AMD EPYC).", "The learned potential PET-OMat, finite-difference Hessian to precondition DFT's relaxation, 2 runs (8 atoms): 8 to 16 s each on 4 vCPUs (Intel Xeon).", "VASP, SCAN relaxation, 2 runs (8 atoms): 5.6 min (100 k-points, 3 steps) and 9.6 min (60 k-points, 10 steps) on 16 vCPUs.", "VASP, SCAN single point with band energies (8 atoms, 60 k-points, bands at 127 k-points): 6.6 min on 16 vCPUs (AMD EPYC).", "Together these used 6.1 vCPU-hours."]}}